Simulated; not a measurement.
{"formula": "KH2SCl", "space_group": "Pmma", "property": "spin–orbit splittings at the band edges", "method": {"name": "r²SCAN with spin–orbit coupling", "program": "dft", "known_error": "In our tests on 11 semiconductors with no atom heavier than tellurium, r²SCAN's split-off energies were typically 5% under the measured ones (in Carrier and Wei, arXiv:cond-mat/0403409), while its gaps are usually too narrow, and its spin splittings have had only one test against measurement (Sakano et al., arXiv:1205.3005)."}, "notes": ["The bands, and so the gap, were made self-consistent with spin–orbit coupling, with no atom moved.", "The crystal has an inversion, which with time reversal keeps every level twofold, so no band's spins are split.", "Coordinates of k are in the reciprocal axes of the conventional cell.", "The remaining notes are on the crystal's structure and ground state.", "The gap in r²SCAN+rVV10 is typically 20 to 30% too narrow, by our tests."], "structure": {"cell": {"a": 8.586, "b": 4.383, "c": 5.978}, "sites": [["K", "2a", 0, 0, 0], ["H", "4k", 0.25, 0.2221, 0.4234], ["S", "2e", 0.25, 0, 0.5812], ["Cl", "2f", 0.25, 0.5, 0.08]], "relaxed_in": "r²SCAN+rVV10", "starting_structure": "a calculated one, made by putting other elements into a structure from the Materials Project or the Crystallography Open Database and relaxing it with the learned potential PET-OMat"}, "values": {"r²SCAN_gap_without_the_coupling_eV": 4.97, "r²SCAN_gap_with_the_coupling_eV": 4.97, "valence_top_at": "zone-boundary point k = (0, 0.5, 0)", "conduction_bottom_at": "Γ", "valence_spin_splitting_meV": 0, "valence_spin_splitting_coefficient_α_eV_Å": 0, "conduction_spin_splitting_meV": 0, "conduction_spin_splitting_coefficient_α_eV_Å": 0}, "ground_state": {"method": "r²SCAN+rVV10", "program": "dft", "energy_above_hull_meV_per_atom": 39, "magnetic_order": "none"}, "notes_on_the_results": {"notes": ["Without the coupling, neither edge is a threefold level that lies clear of the other bands, so no split-off energy is given."]}, "run_times": {"this_property": ["r²SCAN single point, 2 runs (10 atoms): 8 s (54 k-points) and 14 s (180 k-points) on 4 vCPUs (Intel Xeon).", "r²SCAN single point with band energies, 2 runs (10 atoms, 54 k-points): 10 s (bands at 20 k-points) and 12 s (bands at 70 k-points) on 4 vCPUs (Intel Xeon).", "r²SCAN+SOC single point with band energies (10 atoms, 54 k-points, with a search for the band edges over many further k-points): 10 s on 16 vCPUs (Intel Xeon).", "Together these used 5.6 vCPU-minutes."]}}